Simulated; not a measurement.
{"formula": "MgIr2Si", "space_group": "Cmcm", "property": "optical response and colour of a metal", "method": {"name": "r²SCAN", "program": "dft", "known_error": "In our tests on 21 metals, its reflectance near 633 nm missed the measured one by 4 percentage points in the median, but by 19 to 28 in copper, TiN and AuAl₂, and in an earlier test by 38 in VN."}, "notes": ["The spectrum is that of independent particles, without local fields or spin–orbit coupling. The free electrons' damping isn't calculated, but taken as 0.1 eV. The transitions between bands are smeared by 0.1 eV, and their lifetimes, which would smooth peaks and dips, are left out.", "A reflectance is a flat surface's at normal incidence, and the colour is that of its mirror reflection in daylight. They and ε are means over polarisations. The film is free-standing and has that mean ε, and the sunlight is AM1.5G. The sphere is far smaller than the wavelength, and a value for a range is a mean over photon energy. The dip is the lowest clear local minimum from 390 to 750 nm, and its place is only rough.", "The lowest plasmon is taken as the first energy at which ε₁ rises through zero with an ε₂ under 2, or under 5 if that zero is sharp. The strongest peak of energy loss can lie far higher. Over 8 eV ε₁ often grazes zero, so the plasmon can be many eV wide, and another zero could have counted. Its energy hasn't been tested against measurement."], "caution": "The crystal's structure or ground state is in some doubt; see the notes after the results.", "values": {"unscreened_plasma_energy_of_free_electrons_eV": 5.32, "least_unscreened_plasma_energy_over_polarisations_eV": 2.88, "polarisation_of_plasmon_and_onset": "along c", "lowest_plasmon_eV": 22.94, "interband_onset_eV": null, "reflectance_percent": {"450 nm": 48, "550 nm": 46, "633 nm": 42, "650 nm": 45}, "permittivity_at_633_nm": {"ε1": 2.2, "ε2": 11}, "dip_in_reflectance": {"wavelength_nm": 630, "reflectance_percent": 42}, "interband_ε2": {"0.5 eV": 59, "0.75 eV": 35, "1 eV": 19, "1.25 eV": 13, "1.5 eV": 11, "2 eV": 11, "3 eV": 11, "5 eV": 9.6}, "colour_CIELAB": {"L*": 73, "a*": -2, "b*": -3, "C*": 4}, "sunlight_absorbed_by_an_opaque_piece_percent": 43, "daylight_through_a_10_nm_film_percent": 31, "width_of_hyperbolic_range_eV": 0.0, "absorption_of_a_small_sphere_in_water_um2_per_um3": {"400 to 700 nm": 16, "700 to 1350 nm": 6.2}, "mean_interband_ε2_from_800_to_2500_nm": 25}, "structure": {"cell": {"a": 2.953, "b": 10.66, "c": 7.247}, "sites": [["Mg", "4c", 0, 0.0253, 0.25], ["Ir", "8f", 0, 0.364, 0.0299], ["Si", "4c", 0, 0.7594, 0.25]], "relaxed_in": "r²SCAN", "starting_structure": "a calculated one from the Open Quantum Materials Database"}, "ground_state": {"method": "r²SCAN", "program": "dft", "energy_above_hull_meV_per_atom": 61, "magnetic_order": "none"}, "notes_on_the_results": {"notes": ["The free electrons' plasma energy is 5.32 eV (5.4 along a, 2.9 along b and 6.9 along c). The plasmon is given for light polarised along c, where the crystal conducts best. That polarisation's ε₁ first rises through zero at 1.94 eV, but with an ε₂ of 8.2 that is too damped to count as a plasmon. The lowest zero that is sharp, or has little loss, is the plasmon at 22.94 eV.", "Up to 8 eV, the mean ε₂ of the transitions between bands has local peaks of 16 at 2.4 eV and 9.8 at 5.1 eV. For light polarised along c, the ε₂ of the transitions between bands is already over 1 at 0.3 eV, the lowest energy that is looked at, so no onset is given. A clear window, in which it stays under 1 just above the plasmon, is looked for only where the plasmon lies under 5 eV.", "At 633 nm, by axis, ε is −2.3 + 14i along a, 7.9 + 11i along b and 0.87 + 8.6i along c. Depending on the polarisation, it reflects 51% along a, 37% along b and 38% along c, a contrast of 14 points.", "Between 0.5 and 5 eV, a small sphere of it in water absorbs with its most prominent peak at 1.88 eV, where its cross-section for each volume is 17 μm² per μm³ and ε is −3.5 + 7.2i for the polarisation that absorbs most. By 5 eV that cross-section has risen further, to 37. The sphere's plasmon needs ε₁ near −3.5 and a small ε₂.", "From 2.28 eV to 4.06 eV, ε₁ is negative for one polarisation and positive for another, and that is the widest of several such stretches. But to count as hyperbolic it has to be larger in size than ε₂ in both, and no such range is 0.05 eV wide. Within that stretch it comes nearest at 3.17 eV, where ε is 5.0 + 9.1i along a, −0.11 + 12i along b and −5.2 + 9.5i along c.", "The remaining notes are on the crystal's structure and ground state.", "Another structure of this formula, one from Alexandria in space group P4/mmm, lies 37 meV per atom below the crystal."]}, "run_times": {"this_property": ["r²SCAN single point with independent-particle optics (8 atoms, 480 k-points, 240-point k-mesh for the optics, 106 bands, k·p interpolation between the k-points): 3.4 min on 4 vCPUs (Intel Xeon)."]}}